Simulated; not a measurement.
{"formula": "TlPu(AsO4)2", "space_group": "C2/m", "property": "magnetic ground state among collinear orders", "method": {"name": "r²SCAN", "program": "dft", "known_error": "On compounds of Ce, Yb and the actinides in our tests, it told rightly whether a magnet has a net moment or is an antiferromagnet in 29 of 41, and gave moments to 30 of 43 that have no magnetic order."}, "notes": ["The moments are spins alone, and a site's is that within a sphere whose radius is about 0.4 of its atom's shortest bond.", "A label such as O1 counts that element's sites, in the structure's order.", "The values with spin–orbit coupling rest on a further run, with no atom moved and the spins started along c. All the others leave it out. A small change in an actinide's spin doesn't show that the coupling matters little.", "A partly filled 5f shell has several states in r²SCAN, and a calculation can end in one that is up to 0.1 eV per atom above the lowest, with another gap and another ranking of the magnetic orders.", "The moments on plutonium are the spins alone, without the orbital moment, which opposes the spin and is usually as large or larger. The real moments on plutonium, and their order, may be quite different, or they may vanish.", "r²SCAN puts the filled 5f levels of plutonium too high and the empty ones too low, so the real gap may be much wider than r²SCAN's, as it was by 1.5 to 2 eV in our tests of three dioxides."], "caution": "Some of these results are doubtful; see the notes after them.", "values": {"magnetic_order": "ferromagnetic", "kind_of_order_is_decided_in_this_method": false, "net_moment_μB_per_formula_unit": 3.0, "magnetisation_T": 0.17, "site_moments_μB": {"Pu": 2.77, "O1": -0.03, "O3": -0.03}, "with_spin_orbit": {"sizes_of_spin_moments_μB": {"Pu": 2.59}, "net_spin_moment_μB_per_formula_unit": 2.85}, "without_it_on_the_same_k_points": {"sizes_of_spin_moments_μB": {"Pu": 2.77}, "net_spin_moment_μB_per_formula_unit": 3.0}, "list_of_orders_from_another_structure_or_filling": [{"order": "spins opposed in half of the Pu–Pu pairs at 5.24 Å and none at 8.41 Å", "energy_meV_per_magnetic_atom": -36}, {"order": "spins opposed in half of the Pu–Pu pairs at 5.24 Å and all at 8.41 Å", "energy_meV_per_magnetic_atom": -36}, {"order": "spins opposed in none of the Pu–Pu pairs at 5.24 Å and all at 8.41 Å", "energy_meV_per_magnetic_atom": 0.0}, {"order": "parallel spins", "energy_meV_per_magnetic_atom": 0}, {"order": "spins opposed in all of the Pu–Pu pairs at 5.24 Å and none at 8.41 Å", "energy_meV_per_magnetic_atom": 1.9}]}, "structure": {"cell": {"a": 8.757, "b": 5.73, "c": 8.426, "beta": 93.76}, "sites": [["Tl", "2a", 0, 0, 0], ["Pu", "2c", 0, 0, 0.5], ["As", "4i", 0.3691, 0, 0.7147], ["O", "4i", 0.2374, 0, 0.5534], ["O", "4i", 0.303, 0, 0.8907], ["O", "8j", 0.0198, 0.2608, 0.3186]], "relaxed_in": "r²SCAN", "starting_structure": "a calculated one from the Alexandria database"}, "ground_state": {"method": "r²SCAN", "program": "dft", "energy_above_hull_meV_per_atom": 77}, "notes_on_the_results": {"notes": ["By their coarse meshes of k-points, the list's energies can be several meV off.", "The magnetic order is undecided, since an order that lay near or below parallel spins in rougher runs has no final run on this structure. The values are for the lowest that has one.", "This is the lowest state found from seven collinear starts. The list's distances and energies, per Pu, are from rougher runs with fewer k-points, on the structure to which parallel spins first relaxed. With the two compared states relaxed and with the full k-points, the best other state lies 2.2 meV per Pu higher. The list leaves out further states, from +1.9 up.", "Parallel spins gain 43 meV per Pu by a distortion that changes the crystal's symmetry, to which an opposed order led. Much of that gain may come from another filling of the f orbitals, and not from the atoms' moves.", "A distortion to a lower symmetry shifts atoms by up to 0.06 Å, which is averaged out in the structure that is given.", "Another order, which lay level with parallel spins in the rougher runs, has no final run on this state's structure. So their lead may be smaller.", "The list is from before parallel spins gained 43 meV per Pu, so its differences hold much of that gain, and aren't couplings of the spins."]}}